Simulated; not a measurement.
{"formula": "TiVC", "space_group": "I-42d", "property": "optical response and colour of a metal", "method": {"name": "r²SCAN", "program": "dft", "known_error": "In our tests on 21 metals, its reflectance near 633 nm missed the measured one by 4 percentage points in the median, but by 19 to 28 in copper, TiN and AuAl₂, and in an earlier test by 38 in VN."}, "notes": ["The spectrum is that of independent particles, without local fields or spin–orbit coupling. The free electrons' damping isn't calculated, but taken as 0.1 eV. The transitions between bands are smeared by 0.1 eV, and their lifetimes, which would smooth peaks and dips, are left out.", "A reflectance is a flat surface's at normal incidence, and the colour is that of its mirror reflection in daylight. They and ε are means over polarisations. The film is free-standing and has that mean ε, and the sunlight is AM1.5G. The sphere is far smaller than the wavelength, and a value for a range is a mean over photon energy.", "The lowest plasmon is taken as the first energy at which ε₁ rises through zero with an ε₂ under 2, or under 5 if that zero is sharp. The strongest peak of energy loss can lie far higher. Over 8 eV ε₁ often grazes zero, so the plasmon can be many eV wide, and another zero could have counted. Its energy hasn't been tested against measurement."], "structure": {"cell": {"a": 6.899, "c": 6.049}, "sites": [["Ti", "8d", 0.0417, 0.25, 0.125], ["V", "8d", 0.4463, 0.25, 0.125], ["C", "8d", 0.7381, 0.25, 0.125]], "relaxed_in": "r²SCAN", "starting_structure": "a calculated one from the Alexandria database"}, "values": {"unscreened_plasma_energy_of_free_electrons_eV": 2.85, "least_unscreened_plasma_energy_over_polarisations_eV": 2.51, "polarisation_of_plasmon_and_onset": "along c", "lowest_plasmon_eV": 15.77, "interband_onset_eV": null, "reflectance_percent": {"450 nm": 48, "550 nm": 51, "633 nm": 52, "650 nm": 53}, "permittivity_at_633_nm": {"ε1": 1.9, "ε2": 21}, "interband_ε2": {"0.5 eV": 52, "0.75 eV": 35, "1 eV": 30, "1.25 eV": 27, "1.5 eV": 25, "2 eV": 20, "3 eV": 15, "5 eV": 7.6}, "colour_CIELAB": {"L*": 77, "a*": 0, "b*": 3, "C*": 3}, "sunlight_absorbed_by_an_opaque_piece_percent": 45, "daylight_through_a_10_nm_film_percent": 24, "width_of_hyperbolic_range_eV": 0.0, "absorption_of_a_small_sphere_in_water_um2_per_um3": {"400 to 700 nm": 14, "700 to 1350 nm": 5.2}, "mean_interband_ε2_from_800_to_2500_nm": 32}, "ground_state": {"method": "r²SCAN", "program": "dft", "energy_above_hull_meV_per_atom": 69, "magnetic_order": "none"}, "notes_on_the_results": {"notes": ["The free electrons' plasma energy is 2.85 eV (2.5 across c and 3.4 along c). The plasmon is given for light polarised along c, where the crystal conducts best. That polarisation's ε₁ first rises through zero at 1.31 eV, but with an ε₂ of 20 that is too damped to count as a plasmon. The lowest zero that is sharp, or has little loss, is the plasmon at 15.77 eV.", "Up to 8 eV, the mean ε₂ of the transitions between bands has a local peak of 12 at 6.2 eV. For light polarised along c, the ε₂ of the transitions between bands is already over 1 at 0.3 eV, the lowest energy that is looked at, so no onset is given. A clear window, in which it stays under 1 just above the plasmon, is looked for only where the plasmon lies under 5 eV.", "At 633 nm, depending on the polarisation, it reflects 55% across c and 47% along c, a contrast of 8 points.", "Between 0.5 and 5 eV, a small sphere of it in water absorbs with its most prominent peak at 4.64 eV, where its cross-section for each volume is 54 μm² per μm³ and ε is −1.0 + 8.5i for the polarisation that absorbs most. The sphere's plasmon needs ε₁ near −3.5 and a small ε₂.", "From 0.53 eV to 1.30 eV, ε₁ is negative for one polarisation and positive for another, and that is the widest of several such stretches. But to count as hyperbolic it has to be larger in size than ε₂ in both, and no such range is 0.05 eV wide. Within that stretch it comes nearest at 0.97 eV, where ε is 9.2 + 34i across c and −6.4 + 24i along c."]}, "run_times": {"this_property": ["r²SCAN single point with independent-particle optics (12 atoms, 8×8×8 k-mesh, 87 empty bands): 31 min on 4 vCPUs (AMD EPYC)."]}}